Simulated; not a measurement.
{"step": "acac* + HCOOH* → Hacac* + HCOO*", "abbreviations": {"Hacac": "acetylacetone (enol), C5H8O2", "acac": "acetylacetonate, C5H7O2"}, "face": "Co(0001)", "about": "Part of a network of reactions for the thermal atomic layer deposition of Co on itself. The slab was cut from the crystal at rev-vdW-DF2's lattice (a = 2.478, c = 4.003 Å), and is 6.0 Å thick, with its lowest 50% of atoms held. It's a magnet in rev-vdW-DF2, with up to 1.7 μB on an atom, and the learned potentials that proposed its structures take no spin. In rev-vdW-DF2's tests of this slab with Cl, CO and an adatom, a finer k-mesh than the energies' moved an energy of adsorption by up to 0.02 eV (1.2%), a wider cell (where the site was the same) by 0.01 eV (0.7%), and more held layers by 0.02 eV (0.9%), where the percentages are of those energies' mean size. r²SCAN+rVV10 makes the clean slab a stronger magnet than rev-vdW-DF2 does (1.80 μB an atom against 1.67), and can stand apart on it: counted from CH₄ and H₂, it puts a C atom 0.67 eV higher, against at most 0.13 on the pure metals without spin.", "method": "Plane-wave PAW DFT in our DFT code. rev-vdW-DF2 made the structures and vibrations, from starts that learned potentials proposed, and r²SCAN+rVV10, optB88-vdW and RPBE are single points on those structures. optB88-vdW is close kin to rev-vdW-DF2, so their agreement shows little, and RPBE has no dispersion, so it binds large fragments too weakly. A star marks what is adsorbed. Each fragment is alone in its cell on a clean face, where a film that grows is crowded and rough. Energies are electronic, with no zero-point energy unless they say so. The slab is Co100, with its lowest 50 atoms held, in a cell of 1.33 nm² by 22.5 Å, with a dipole correction. Its k-mesh is 2×2 shifted for structures and 2×2 shifted for energies, which are extrapolated from a Gaussian smearing of 0.2 eV. Each energy had a search for lower electronic states. rev-vdW-DF2's also tested for a magnet, and the other methods have spin only where it found one. Wavenumbers are with the slab held still, so by the reduced mass the stretch of a bond to one of its atoms is too low, by up to about half where that atom is much the lighter. Reactants and products are each at their lowest found, and apart, from runs that aren't among those timed here. Atoms count as bonded within 1.22 times the sum of their covalent radii plus 0.1 Å, and hollows of different stacking aren't told apart.", "search": "The learned potential PET-MAD began 18 scans and 40 guesses with the bonds half made, and refined the lowest, which it also tried at 24 other places. Another learned potential climbed from 32 copies of the lowest tops. DFT tried 3 of the lowest paths, and a lower one may exist. Moves between sites and conformers are taken to be faster than the step. One calculator jumped between all these structures, which is the likely cause of any warning on its trajectory's energy.", "known_errors": ["Against 15 barriers of small molecules on Ru, Rh, Ir and NiAl, derived from measurements (three are those of functionals that match molecular beams, one of them RPBE), the mean absolute error was 0.41 eV (46% of the mean size) in rev-vdW-DF2, 0.50 (55%) in r²SCAN+rVV10, 0.35 (39%) in optB88-vdW and 0.16 (18%) in RPBE. On average rev-vdW-DF2 put the 7 from the gas 0.56 eV (77%) too low, the 5 splittings on the surface 0.29 eV (31%) too low and the 3 recombinations 0.28 eV (22%) too high. In rev-vdW-DF2, 29 differences between them of over 0.2 eV (0.87 on average) were 58% off, and 86% had the right sign. So rev-vdW-DF2 missed our pass mark (0.2 eV and 25%, with differences under 50% off and 85% right in sign). RPBE met it. Trends between faces are barely tested. No measured case had a halogen, a precursor or a large ligand, or was on Mo or a silicide.", "A random 162 steps were searched again on PET-MAD alone, about three times as hard and from another seed. In rev-vdW-DF2 its top was over 0.1 eV lower (about 14% of a typical barrier) in 24, and that much higher in 11. Only 10 of the lower ones were converged saddles that lead to the products, and those were at most 0.5 eV lower.", "As a test of the program alone, VASP made r²SCAN+rVV10 single points on the same structures for 1099 steps of smaller fragments without spin. Its barriers differed from our DFT code's by a mean 0.004 eV (0.6% of their mean size), and by at most 0.03."], "outcome": "The top is a saddle that was converged on DFT's forces, with a negative curvature along its mode. DFT relaxations from its two sides gave the structures before and after it. Those could stop at 0.05 eV/Å, so either may be a shelf and no true minimum.", "top_above_the_reactants_eV": {"r²SCAN+rVV10": 0.61, "optB88-vdW": 0.52, "RPBE": 0.93}, "reaction_energy_eV": {"rev-vdW-DF2": -0.16, "r²SCAN+rVV10": 0.03, "optB88-vdW": -0.19, "RPBE": -0.01, "range": "0.22 eV, of values near zero (0.22 eV without RPBE)", "signs": "too near zero to tell"}, "rates": {"about": "By transition-state theory, at kT/h over the highest in free energy of the top and the two sides, with no tunnelling, diffusion or count of equivalent paths. Where two fragments meet, a constant is per site, and is to be multiplied by both coverages. The adsorbate's atoms vibrate harmonically on a rigid slab, with imaginary modes and those under 50 cm⁻¹ raised to that, which understates the entropy of what is loosely bound.", "°C": [200, 300, 400], "forward": {"rev-vdW-DF2_zero_point_change_to_the_top_eV": -0.13, "rev-vdW-DF2_prefactor_over_the_top_at_300_°C_per_s": "1.2e+12", "log10_rate_constant_per_s": {"rev-vdW-DF2": [8.1, 8.9, 9.4], "r²SCAN+rVV10": [7.0, 7.9, 8.5], "optB88-vdW": [7.9, 8.6, 9.2], "RPBE": [3.6, 5.1, 6.1], "range": [4.5, 3.8, 3.3], "range_without_RPBE": [1.1, 1.0, 0.9]}}, "backward": {"rev-vdW-DF2_zero_point_change_to_the_top_eV": -0.15, "rev-vdW-DF2_prefactor_over_the_top_at_300_°C_per_s": "2.9e+12", "log10_rate_constant_per_s": {"rev-vdW-DF2": [7.0, 8.0, 8.7], "r²SCAN+rVV10": [7.9, 8.7, 9.3], "optB88-vdW": [6.5, 7.6, 8.3], "RPBE": [4.1, 5.6, 6.6], "range": [3.8, 3.1, 2.7], "range_without_RPBE": [1.4, 1.1, 1.0]}}}, "in_rev-vdW-DF2": {"apart": {"acac*": "C to 1 Co (×2); O to 2 Co (×2); C to 2 Co", "HCOOH*": "O to 1 Co", "Hacac*": "C to 1 Co (×2); O to 2 Co; C to 2 Co", "HCOO*": "O to 1 Co (×2)"}, "along_the_path": {"before": {"eV_against_the_top_on_the_structures_mesh": -0.26, "parting_O18–H19_Å": 1.01, "forming_O14–H19_Å": 1.71, "bonded": "C to 1 Co (×2); O to 2 Co (×2); C to 2 Co (×2); O to 1 Co (×2)"}, "top": {"eV_against_the_top_on_the_structures_mesh": 0.0, "parting_O18–H19_Å": 1.29, "forming_O14–H19_Å": 1.16, "bonded": "C to 1 Co (×3); O to 2 Co; O to 1 Co (×3)"}, "after": {"eV_against_the_top_on_the_structures_mesh": -0.08, "parting_O18–H19_Å": 1.94, "forming_O14–H19_Å": 0.99, "bonded": "C to 1 Co (×2); O to 2 Co; C to 2 Co; O to 1 Co (×3)"}}, "at_the_top": {"bonds_to_the_slab_Å": {"C5–Co(s)": [2.07], "O6–Co(s)": [2.02, 2.06], "C7–Co(s)": [2.21], "C9–Co(s)": [2.04], "O14–Co(s)": [2.02], "O15–Co(s)": [2.0], "O18–Co(s)": [2.12]}, "own_bonds_Å": {"C1–C5": 1.51, "C5–O6": 1.36, "C5–C7": 1.45, "C7–C9": 1.45, "C9–C10": 1.51, "C9–O14": 1.38, "O15–C16": 1.27, "C16–O18": 1.32, "O14–H19": 1.16}, "bader_charge_e": -1.38, "bader_charges_e": {"C1": 0.03, "C5": 0.49, "O6": -1.06, "C7": -0.14, "C9": 0.43, "C10": 0.03, "O14": -1.12, "O15": -1.12, "C16": 1.36, "O18": -1.12}, "work_function_eV": {"clean": 5.22, "with_it": 4.5}, "d_band_centre_of_the_bonded_atoms_when_clean_eV": -1.39, "moment_of_the_cell_μB": {"clean": 165.6, "with_it": 164.17}, "largest_move_of_a_slab_atom_Å": 0.12, "wavenumbers_cm-1": "759i 80 98 102 112 142 150 167 181 204 219 238 247 255 276 288 344 364 369 431 448 518 545 614 689 796 837 846 891 948 982 998 1000 1086 1127 1164 1184 1222 1254 1276 1346 1352 1383 1394 1400 1409 1421 1422 1613 2830 2897 2910 2948 2978 3011 3023 3028", "structure_Å": "C1 0.00 0.00 2.99; H2 -0.49 -0.01 3.98; H3 0.16 -1.04 2.68; H4 0.97 0.50 3.08; C5 -0.89 0.71 2.01; O6 -2.01 0.04 1.64; C7 -0.91 2.17 2.01; H8 0.00 2.59 2.46; C9 -2.01 3.12 2.03; C10 -1.82 4.37 2.86; H11 -2.51 5.16 2.52; H12 -2.07 4.15 3.91; H13 -0.79 4.75 2.80; O14 -3.35 2.79 1.94; O15 -6.29 2.94 2.10; C16 -6.16 1.68 2.12; H17 -7.04 1.03 2.34; O18 -4.99 1.05 2.16; H19 -3.99 1.86 2.19; Co(s) -0.19 0.98 0.08; Co(s) -1.48 -1.21 0.09; Co(s) -2.73 0.88 -0.06; Co(s) -1.40 3.13 0.09; Co(s) -3.87 3.12 0.02; Co(s) -6.43 3.11 0.11; Co(s) -5.19 0.88 0.06"}}, "notes": ["Whatever has over nine atoms other than H is in a wider cell than the rest. Each energy is taken against its own cell's clean slab."], "run_times": ["a search for a fragment's poses with the learned potential PET-MAD (114 atoms): 1,058 s on 16 vCPUs (Intel Xeon).", "a search for a step's saddles with the learned potential PET-MAD (119 atoms): 988 s on 16 vCPUs (Intel Xeon).", "rev-vdW-DF2 search for a saddle and its ends in our DFT code, with the learned potential PET-MAD choosing the steps, 2 runs (119 atoms): 799 to 4,864 s each on 16 vCPUs (AMD EPYC, Intel Xeon).", "rev-vdW-DF2 relaxation of a slab in our DFT code (100 atoms): 225 s on 16 vCPUs (AMD EPYC).", "rev-vdW-DF2 single point on a slab in our DFT code, with a search for lower electronic states, 3 runs (100 to 119 atoms): 259 to 360 s each on 16 vCPUs (AMD EPYC).", "r²SCAN+rVV10 single point on a slab in our DFT code, with a search for lower electronic states, 2 runs (100 to 119 atoms): 455 to 1,658 s each on 16 vCPUs (AMD EPYC, Intel Xeon).", "optB88-vdW single point on a slab in our DFT code, with a search for lower electronic states, 2 runs (100 to 119 atoms): 285 to 824 s each on 16 vCPUs (AMD EPYC, Intel Xeon).", "RPBE single point on a slab in our DFT code, with a search for lower electronic states, 2 runs (100 to 119 atoms): 281 to 548 s each on 16 vCPUs (AMD EPYC, Intel Xeon).", "searches for saddles and their ends with a learned potential, and not DFT (119 atoms): 47 s on one shared H100.", "rev-vdW-DF2 force constants of an adsorbate by finite differences in our DFT code, 4 runs (119 atoms): 1,830 to 2,819 s each on 16 vCPUs (AMD EPYC, Intel Xeon)."]}